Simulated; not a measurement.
{"formula": "CsLi3Np2S6", "space_group": "C2/m", "property": "effective masses", "method": {"name": "r²SCAN+rVV10 without spin–orbit coupling or phonons, as the bare bands' conductivity masses, averaged over each edge's carriers at 300 K", "program": "The DFT code and BoltzTraP2 26.3.1", "known_error": "We have no test on magnets or on bands as narrow as its electrons', whose masses depend strongly on the functional, and whose real carriers often hop as small polarons."}, "notes": ["A carrier's mass is the harmonic mean over directions.", "The distance to the next band is the least at one k-point, among the states within 0.1 eV of the edge.", "The moments are held in their order, which a real crystal may have lost at 300 K. Another order, even of nearly the same energy, can halve or double a heavy mass.", "Values are capped at 50 mₑ. A heavier mass is only rough, and the interpolation's noise can make it far too light.", "In reality an actinide's 5f bands are much changed by spin–orbit coupling and by correlation, which are left out, so the figures for any edge that is made of them are only a rough guide.", "Coordinates of k are in the reciprocal axes of the conventional cell.", "The remaining notes are on the crystal's structure and ground state.", "A partly filled 5f shell has several states in r²SCAN, and a calculation can end in one that is up to 0.1 eV per atom above the lowest, with another gap and another ranking of the magnetic orders.", "The ground state's moments on neptunium are the spins alone, without the orbital moments that spin–orbit coupling brings. The real moments on neptunium, and their order, may be quite different, or they may vanish.", "r²SCAN puts the filled 5f levels of neptunium too high and the empty ones too low, so the real gap may be much wider than r²SCAN's.", "With spin–orbit coupling a gap in r²SCAN+rVV10 is usually too narrow, so it needn't be nearer the real one than the gap without.", "r²SCAN+rVV10 can choose the wrong magnetic order, or give one to a crystal that really has none."], "caution": "Some of these results are doubtful; see the notes after them.", "structure": {"cell": {"a": 15.717, "b": 4.019, "c": 9.773, "beta": 96.13}, "sites": [["Cs", "2a", 0, 0, 0], ["Li", "2c", 0, 0, 0.5], ["Li", "4i", 0.3574, 0, 0.2988], ["Np", "4i", 0.3291, 0, 0.6558], ["S", "4i", 0.1604, 0, 0.5431], ["S", "4i", 0.2096, 0, 0.1834], ["S", "4i", 0.4914, 0, 0.7029]], "relaxed_in": "r²SCAN+rVV10", "starting_structure": "a calculated one from the Alexandria database"}, "values": {"electron_mass_mₑ": 11, "electron_masses_by_direction_mₑ": {"along b": 5.0, "along a": 14, "normal to the ab plane": "over 50"}, "electron_density_of_states_mass_mₑ": 14, "effective_density_of_conduction_states_at_300_K_per_cm3": 1.3e+21, "conduction_bottom_at": "near k = (0, 0.3, 0.08)", "distance_to_the_next_conduction_band_of_its_spin_eV": 0.02, "hole_mass_mₑ": 2.1, "hole_masses_by_direction_mₑ": {"along b": 0.84, "along a": 4.6, "normal to the ab plane": 47}, "hole_density_of_states_mass_mₑ": 3.0, "effective_density_of_valence_states_at_300_K_per_cm3": 1.3e+20, "valence_top_at": "zone-boundary point k = (0, 0, 0.5)", "distance_to_the_next_valence_band_of_its_spin_eV": 0.24}, "ground_state": {"method": "r²SCAN+rVV10", "program": "dft", "energy_above_hull_meV_per_atom": 101, "magnetic_order": "antiferromagnetic"}, "notes_on_the_results": {"notes": ["Electrons, whose edge lies at a point near k = (0, 0.3, 0.08): 4.95 mₑ along b, 13.7 along a and 740 normal to the ab plane, with a harmonic mean of 10.9. Their density-of-states mass, with all bands and valleys, is 13.6 mₑ. At the edge's own wavevector, the next band of its spin lies 0.27 eV higher. Among the states within 0.1 eV of the edge, that vertical distance falls to about 0.02 eV.", "The gap of these bands, 0.91 eV, is well under HSE06's, 2.06, so their edges may be other states than the real ones, or have other shapes."]}, "run_times": {"this_property": ["r²SCAN+rVV10 single point with band energies, 6 runs (12 atoms, 144 k-points, spin-polarised): from 2.7 min (bands at 58 k-points) to 7.2 min (bands at 115 k-points) on 16 vCPUs (Intel Xeon), summing to 33 min.", "r²SCAN+rVV10 single point with band energies, 3 runs (12 atoms, 144 k-points, spin-polarised): from 3.0 min (bands at 320 k-points) to 3.4 min (bands at 245 k-points) on 32 vCPUs (Intel Xeon), summing to 9.6 min.", "BoltzTraP2, band interpolation and Boltzmann transport (12 atoms, 12 bands, 378 irreducible k-points): 6 s on 4 vCPUs (AMD EPYC).", "Together these used 14 vCPU-hours."]}}